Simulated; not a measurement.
{"film": "Rh", "face": "Rh(100)", "precursor": "Rh(hfac)(CO)2", "co_reactants": ["CH3OH"], "abbreviations": {"Hhfac": "hexafluoroacetylacetone (enol), C5H2O2F6", "hfac": "hexafluoroacetylacetonate, C5HO2F6"}, "about": "A calculated cycle of thermal atomic layer deposition (ALD), in growth on one face of the film itself, so it says nothing of nucleation on another material. Its values are calculated, and use a measurement only where they say so. The precursor and the process may never have been tried, and volatility wasn't calculated. * marks an adsorbed species, (g) a gas and (s) a solid. Formulas show which atoms are joined, and no multiple bonds.", "caveat": "In rev-vdW-DF2's tests of this slab with Cl, CO and an adatom, a finer k-mesh than the energies' moved an energy of adsorption by up to 0.01 eV (0.6%), a wider cell (where the site was the same) by 0.007 eV (0.4%), and more held layers by 0.02 eV (1.1%), where the percentages are of those energies' mean size.", "series": ["Thermal ALD on Rh(100) with CH3OH, in which the metal's precursor changes", "Thermal ALD on Rh(100) from Rh(hfac)(CO)2, in which the co-reactant changes", "Thermal ALD from Rh(hfac)(CO)2 and CH3OH, in which the film or its face changes"], "conditions": "Rh(hfac)(CO)2 at 10 Pa for 2 s, then CH3OH at 100 Pa for 10 s, each followed by 5 s in vacuum.", "method": {"slab": "The slab was cut from the crystal at rev-vdW-DF2's lattice (a = 3.811 Å), and is 7.6 Å thick, with its lowest 60% of atoms held. In rev-vdW-DF2 its surface energy is 14% above that of the lowest face that was tried, (111).", "dft": "Plane-wave PAW DFT in our DFT code. Each adsorbed fragment and each step was calculated alone on a slab about 11 to 14 Å wide. Learned potentials proposed poses and paths, and rev-vdW-DF2 gave the structures and the adsorbates' harmonic vibrations. r²SCAN+rVV10, optB88-vdW and RPBE are single points on those. optB88-vdW is close kin to rev-vdW-DF2, so their agreement shows little. RPBE has no dispersion, and can leave a molecule unbound on those structures, which acts as a false barrier to its landing, so its kinetics means little for bulky precursors.", "network": "The steps were listed by rule: the loss of each ligand, the scissions of small fragments, chosen transfers of H and of ligands, and the ways to volatile products. A step outside that list may be faster. A metal complex or silane that any of our cycles doses is taken only in the pose in which it lands, even where a step makes it on the face. Some have a form that is lower by 0.2 to about 2 eV, so such a step can be far too slow. A larger ligand breaks down only by the one or two routes that a rough search with the learned potential PET-MAD found easiest, and takes H in one order. That choice matters: for one Ru precursor, adding other cycles' carbon fragments cut the growth 7 to 600 times, and the precursor's own deposition thousands of times.", "rates": "Harmonic transition-state theory, on the adsorbates' own modes less a saddle's lowest, with those under 50 cm⁻¹ raised to that, and ideal gases with their full entropy. There's no tunnelling, and equivalent paths count once. Diffusion and a molecule's landing in its adsorbed state are assumed to have no barrier. An atom joins or leaves a solid, with no barrier, as a bare adatom. On a flat face a lone one usually lies well above the solid, so the last ligand may leave more easily at a real step or island. A metal atom can also do so with one of the face's O, as at a kink, and in a further run with one halogen. Either can give etching, which may or may not be real. Where DFT's layers of a compound film's own elements, or of Al or Zn, gather into islands, atoms also pass straight between those and the solids, which can speed etching as well as growth, though a step's values are a lone adatom's. Other atoms first have to leave theirs.", "simulation": "Our own mean-field rate equations, with 15 sites a nm² and nothing fitted to measurements, ran from the clean face for up to 100 cycles. Residues can go on building up for thousands, so even a growth that isn't marked as still changing may later fall, or stop. By-products never return, one with a metal, Si or B but no C or H leaves no faster than its vapour pressure in that functional allows (where it isn't also a reactant, and the calculated solids and 100 Pa of O2 can make it up; RPBE's is often many powers of ten above the others', and can give false etching), and the face keeps its structure. In a cycle, residues stay on top and block the face, and a solid that their chemical potentials favour is only noted. The precursor was also run by itself, on the steps that all its cycles on this face share, and once more with its metal's carbides, nitrides, oxides and phosphides free to grow and one atomic layer of the film within reach. Any carbon of its own can also become graphite, with no barrier, in a third such run, and in no other. In those three its own O, and its N except on a nitride, are crowded as its other fragments are. No other solid has a surface of its own, so the model can miss the growth of an oxide that ends a real window. The cycles ended sooner only where they repeated exactly, or were very slow to integrate. Any others are marked as still changing if their deposit varied by over 5% plus 0.005 atoms a nm² in the last 30, unless they swing. A swing's mean can depend on the time steps. Bare foreign adatoms that are under 1e-20 a site name no solid, unless the face also holds islands of them, or bare carbon chains.", "crowding": "A fragment's binding weakens as in DFT's layers of it, or of one with the same two or more atoms other than H, and steeply beyond the densest, which a small cell can make too sharp for a large ligand. Any other, and NH3, is raised by the layer's spreading pressure times its van der Waals footprint, and if it's volatile by at most its binding. Any attraction in DFT's layers is left out, unless single atoms gather into islands. A gas with a calculated vapour pressure counts as volatile above 1e-4 Pa, a sharp switch that can itself start or stop the growth. Only this cycle's own layers lend their curves, so another cycle on this face may crowd the same fragment differently. A molecule that may lie on top of the layer takes almost no room, so one that evaporates slowly can pile up past a layer. A metal complex's saddle is raised as its reactants are, and any other by the mean of its two sides. There are no hydrogen bonds between unlike species, so NH3 and H2O are hindered too much. In 5678 of our rev-vdW-DF2 calculations of a fragment or a saddle in a layer of another, made after this rule was chosen, the mean rise was 0.52 eV, and 0.80 eV by this rule, whose mean error was 0.50 eV (77% of the rises' mean size). 40% of those layers were of O, CO, Cl or F, and 75% on pure metals. A full layer can jam, since a step's products need their whole size in it, which can give a false lack of growth. Growth can be very sensitive to those sizes: making one residue 7% smaller cut one cycle's a hundredfold, and giving fragments that differ only in H their own sizes, in place of one, moved some onsets by over 200 K, in several functionals alike. The model also assumes that H crowds only H, that bare metal atoms crowd only each other, that a co-reactant's own O, N, halogen, Si, B, Al or Zn species crowd only each other (but for O beside a halide or oxide precursor), and that all the rest crowd each other. In DFT's layers those groups do crowd each other. The assumption stands in for a real layer's defects and for reactions on top of it, so the groups' amounts can add up to more than a real face holds. One further run has a single group. Where a layer was calculated in two cells, and its lone fragment binds more strongly in the wider one than in the narrower, that gain is left out, as is any smaller repulsion."}, "checks_against_measurements": ["This model missed our pass mark against published processes (70% of each outcome right, and temperatures within 50 K, better than guessing their median and 75% in order). So did an earlier version, whose cases guided its changes. It ran at its own doses, on flat faces, and is fitted to no case, but wasn't built blind to any. Growth counted, self-limited or not, at any temperature that the paper tried, unless one foreign solid stayed favoured. The figures are rev-vdW-DF2's. Its new cases are too few for a pass. Of 6 processes that grew the metal, it grew it in 3, but all of those are just old cases with one more dose. In 6 that grew an oxide or a nitride, it grew no metal, but nothing else either. For 7 precursors, its temperatures of decomposition were a mean 219 K from the published ones (42% of the absolute temperature; +162 K with its sign), or 120 K (23%; +40 K) if their carbon can become graphite, against 85 K for guessing their median. Many of the published ones are only upper bounds, and one is disputed. On the old cases, which are no test of the changes, it grew the metal in 19 of the 24 that did (RPBE in 4, and rev-vdW-DF2 in 2 if every adsorbate crowds every other), and wrongly in 3 of the 11 that didn't. It was off by 78 K (16%; +58 K) in 18 lowest reported temperatures of growth, against 47 K for guessing, and by 267 K (50%; +255 K) in 8 of decomposition, or 126 K (24%; +37 K) with graphite, against 86 K. Temperatures outside 50 to 650 °C count as those ends, and without graphite 9 of the 15 precursors didn't decompose below 650 °C. Most of the processes that grew the metal burn the ligands of Ru, Rh or Ir, and none confirms the model's growth from a chloride, or of a silicide or an aluminide.", "The model also missed our pass mark on published processes for Co, Cu, Ni, Pt, W and four nitrides, with no silicide or aluminide among them. They were listed beforehand, but the model was then changed after runs on closely related cycles, and a few weren't calculated. In rev-vdW-DF2 it grew the metal in 13 of 15 that did (7 if every adsorbate crowds every other, and 4 in RPBE), though two of those were only a Cu precursor's own decomposition. The count stayed at 13 until more of nitrogen's steps were added, which made it 14, but that came after these results had been seen, so the gain is no test. It grew the metal in just 2 of 12 more that had been set aside as poorer tests. It grew a conducting nitride in 2 of 10 that did, and only from 450 °C. Of 28 that gave an oxide, another nitride or nothing, it wrongly grew the conductor in 11 (4 with that crowding), and nothing in 14. With O₂ or O₃ as the only co-reactant, all 12 processes of Co, Cu, Ni and W really gave oxides, but it gave the metal in 7. It was off by a mean 122 K (23% of the absolute temperature; +89 K with its sign) in 11 lowest reported temperatures of growth, most of all on the nitrides, against 79 K for guessing their median. In 11 temperatures of decomposition, many only bounds and none on Cu or Ni, it was off by 264 K (51%; +264 K), or 135 K (26%; +84 K) with graphite, against 66 K. Those figures count as 650 °C the 2 that didn't grow below that, and the 7 that didn't decompose (1 with graphite).", "Against the tabulated enthalpies of 26 whole reactions of 12 precursors (halides, carbonyls and RuO₄), for each molecule of precursor, the mean absolute error was 1.57 eV (47% of the mean size) in rev-vdW-DF2, 1.59 (47%) in r²SCAN+rVV10, 1.94 (57%) in optB88-vdW and 1.76 (52%) in RPBE. Every one was too far uphill in every method, so the methods' spread doesn't show this error. VASP repeated three of them in all but RPBE, and was a further 0.05 to 0.36 eV uphill (2% to 13% of the error). In rev-vdW-DF2, 93 differences between them of over 0.3 eV (5.1 on average) were 15% off, and 95% had the right sign. So rev-vdW-DF2 missed our pass mark (0.5 eV and 15%). For 3 that burn two precursors' ligands, the mean absolute error was 5.53 eV (8.9% of the mean size) in rev-vdW-DF2, 4.46 (7.1%) in r²SCAN+rVV10, 5.67 (9.1%) in optB88-vdW and 4.88 (7.8%) in RPBE. So rev-vdW-DF2 missed our pass mark (the same).", "Against 15 barriers of small molecules on Ru, Rh, Ir and NiAl, derived from measurements (three are those of functionals that match molecular beams, one of them RPBE), the mean absolute error was 0.41 eV (46% of the mean size) in rev-vdW-DF2, 0.50 (55%) in r²SCAN+rVV10, 0.35 (39%) in optB88-vdW and 0.16 (18%) in RPBE. On average rev-vdW-DF2 put the 7 from the gas 0.56 eV (77%) too low, the 5 splittings on the surface 0.29 eV (31%) too low and the 3 recombinations 0.28 eV (22%) too high. In rev-vdW-DF2, 29 differences between them of over 0.2 eV (0.87 on average) were 58% off, and 86% had the right sign. So rev-vdW-DF2 missed our pass mark (0.2 eV and 25%, with differences under 50% off and 85% right in sign). RPBE met it. Trends between faces are barely tested. No measured case had a halogen, a precursor or a large ligand, or was on Mo or a silicide.", "Against 9 binding energies of H, O and small molecules on Ru, Rh and Ir, derived from measurements, the mean absolute error was 0.33 eV (29% of the mean size) in rev-vdW-DF2, 0.49 (43%) in r²SCAN+rVV10, 0.33 (29%) in optB88-vdW and 0.29 (25%) in RPBE. In rev-vdW-DF2, all of them were too strong. RPBE's error is mostly that of NH₃ and two alkanes, which it binds too weakly or not at all. In rev-vdW-DF2, 7 differences between them of over 0.2 eV (0.61 on average) were 25% off, and 100% had the right sign. So rev-vdW-DF2 missed our pass mark (0.2 eV and 25%, with differences under 50% off and 85% right in sign). Trends between faces are barely tested. No measured case had a halogen, a precursor or a large ligand, or was on Mo or a compound."], "this_network": {"fragments": 63, "steps": {"with a saddle": 89, "with no saddle on their lowest proposed path": 2, "with an estimated top": 1, "dropped, since a fragment of theirs falls apart by itself": 1}, "layers": 12}, "how_steps_are_given": "Each functional's list is the reaction energy and the barrier (electronic, in eV), and log10 of the rate constant per second at 200, 300 and 400 °C. All are for the bare face, and count from reactants that lie apart, so crowding changes them. A rate is the constant times each reactant's coverage, and a landing's is for one site at its dose's pressure. The bonds and the prefactor are rev-vdW-DF2's, and the prefactor goes with the electronic barrier at 300 °C. The lists of fastest steps rank only scissions, chosen transfers and desorption, and not additions or most other reverse steps, which may be faster.", "cycle": {"simulation": "rev-vdW-DF2's at 400 °C", "outcome": "no growth of Rh, with solid C favoured", "route": "A closed route for one unit of film, which doesn't run at any useful rate. It's pieced together from the commonest steps in any of that simulation's cycles, with a preference for taking up a co-reactant and for ordinary by-products.", "net": {"reaction": "Rh(hfac)(CO)2(g) + 1/2 CH3OH(g) → Rh(s) + 1/2 Hhfac(g) + CF3CHO(g) + 1/4 C2H4(g) + 5/2 CO(g)", "electronic energy, and free energy at 200, 300 and 400 °C with each gas at 1 bar, in eV": {"rev-vdW-DF2": [2.46, 0.14, -0.3, -0.73], "r²SCAN+rVV10": [2.73, 0.4, -0.03, -0.46], "optB88-vdW": [2.45, 0.13, -0.31, -0.74], "RPBE": [2.2, -0.12, -0.56, -0.99]}, "agreement": "The functionals agree on the sign at 300 °C, where they differ by up to 0.53 eV, or 177% of its mean size.", "by_other_methods": {"about": "Enthalpy at 298 K, partly from measurement. The gases and the solid's free atoms are in each method, in Gaussians, with rev-vdW-DF2's vibrations. The atoms condense by their elements' measured enthalpies of sublimation (CRC Handbook, 2000), and a compound forms from its elements in rev-vdW-DF2. It has no spin–orbit coupling, whose lowering of a heavy atom would put deposition further downhill. No rate or simulation uses it. Against the tabulated enthalpies of 12 reductions of gaseous halides and oxides by H₂, the mean absolute error was 0.46 eV (20% of the mean size) in ωB97M-V, 0.55 (23%) in ωB97M(2) and 0.35 (15%) in CCSD(T). So ωB97M-V missed our pass mark (0.5 eV and 15%). On the 26 reactions by which the slabs' methods were checked, the mean absolute error was 0.72 eV (21% of the mean size) in ωB97M-V, 0.85 (25%) in ωB97M(2) and 0.32 (9.4%) in CCSD(T). On the 3 that burn ligands, the mean absolute error was 1.68 eV (2.7% of the mean size) in ωB97M-V, 1.68 (2.7%) in ωB97M(2) and 0.32 (2.1%) in CCSD(T) (on the 1 that gave a value). No scored case had Rh or Ir.", "enthalpy_at_25_°C_eV": {"CCSD(T)": 1.37, "ωB97M-V": 1.03, "ωB97M(2)": 1.59}}}, "doses": [{"dose": "Rh(hfac)(CO)2", "sum": "Rh(hfac)(CO)2(g) → Rh(s) + 1/2 Hhfac(g) + CCF3* + 5/2 CO(g) + 1/2 O*", "steps": [{"step": "Rh(hfac)(CO)2(g) → Rh(hfac)(CO)2*", "rev-vdW-DF2": [-4.26, 0.0, 3.6, 3.6, 3.5], "r²SCAN+rVV10": [-5.2, 0.0, 3.6, 3.6, 3.5], "optB88-vdW": [-4.24, 0.0, 3.6, 3.6, 3.5], "RPBE": [-1.37, 0.0, 3.6, 3.6, 3.5]}, {"step": "Rh(hfac)(CO)2* → Rh(hfac)(CO)* + CO*", "rev-vdW-DF2": [-0.08, 0.22, 10.6, 11.0, 11.3], "r²SCAN+rVV10": [-0.05, 0.2, 10.8, 11.2, 11.5], "optB88-vdW": [-0.08, 0.21, 10.7, 11.1, 11.4], "RPBE": [-0.2, 0.19, 10.9, 11.3, 11.5], "bonds_at_the_saddle": "Rh–C 2.76 Å", "log10_prefactor": 12.9}, {"step": "Rh(hfac)(CO)* → Rh(hfac)* + CO*", "rev-vdW-DF2": [0.27, 0.46, 8.0, 8.9, 9.5], "r²SCAN+rVV10": [0.27, 0.43, 8.4, 9.2, 9.7], "optB88-vdW": [0.27, 0.45, 8.1, 8.9, 9.5], "RPBE": [0.26, 0.47, 7.9, 8.8, 9.4], "bonds_at_the_saddle": "Rh–C 2.78 Å", "log10_prefactor": 12.9}, {"step": "Rh(hfac)* → Rh* + hfac*", "rev-vdW-DF2": [-0.06, 0.33, 8.8, 9.4, 9.8], "r²SCAN+rVV10": [-0.02, 0.31, 9.0, 9.6, 10.0], "optB88-vdW": [-0.07, 0.32, 8.9, 9.5, 9.9], "RPBE": [-0.18, 0.39, 8.2, 8.9, 9.4], "bonds_at_the_saddle": "Rh–O 2.92 Å", "log10_prefactor": 12.3}, {"step": "hfac* → CF3C(O)CC(CF3)O* + H*", "times": "1/2", "rev-vdW-DF2": [-0.26, 0.57, 8.5, 9.4, 9.9], "r²SCAN+rVV10": [-0.37, 0.54, 8.9, 9.6, 10.2], "optB88-vdW": [-0.17, 0.68, 7.4, 8.4, 9.1], "RPBE": [-0.12, 0.66, 7.6, 8.6, 9.3], "bonds_at_the_saddle": "C–H 1.44 Å", "log10_prefactor": 14.4}, {"step": "hfac* + H* → Hhfac*", "times": "1/2", "rev-vdW-DF2": [-0.01, 0.9, 3.7, 5.3, 6.5], "r²SCAN+rVV10": [0.05, 1.01, 2.6, 4.4, 5.7], "optB88-vdW": [0.0, 0.93, 3.4, 5.1, 6.3], "RPBE": [0.02, 0.93, 3.4, 5.0, 6.2], "bonds_at_the_saddle": "O–H 1.36 Å", "log10_prefactor": 13.2}, {"step": "Hhfac* → Hhfac(g)", "times": "1/2", "rev-vdW-DF2": [2.41, 2.41, -6.2, -1.8, 1.3], "r²SCAN+rVV10": [3.06, 3.06, -13.1, -7.5, -3.6], "optB88-vdW": [2.47, 2.47, -6.8, -2.3, 0.9], "RPBE": [0.42, 0.42, 13.0, 13.1, 13.1], "log10_prefactor": 19.4}, {"step": "CF3C(O)CC(CF3)O* → CF2C(O)CC(CF3)O* + F*", "times": "1/2", "rev-vdW-DF2": [0.01, 0.98, 2.8, 4.6, 5.9], "r²SCAN+rVV10": [-0.07, 1.01, 2.5, 4.4, 5.7], "optB88-vdW": [-0.03, 0.95, 3.2, 4.9, 6.1], "RPBE": [0.15, 1.14, 1.1, 3.2, 4.7], "bonds_at_the_saddle": "C–F 1.89 Å", "log10_prefactor": 13.3}, {"step": "CF2C(O)CC(CF3)O* → CF3C(O)CC(CF)O* + F*", "times": "1/2", "rev-vdW-DF2": [-0.7, 0.52, 7.9, 8.9, 9.6], "r²SCAN+rVV10": [-0.8, 0.59, 7.2, 8.3, 9.0], "optB88-vdW": [-0.77, 0.44, 8.8, 9.6, 10.2], "RPBE": [-0.77, 0.41, 9.1, 9.9, 10.4], "bonds_at_the_saddle": "C–F 1.91 Å", "log10_prefactor": 13.5}, {"step": "CF3C(O)CC(CF)O* → CF3C(O)CCO* + CF*", "times": "1/2", "rev-vdW-DF2": [-0.49, 0.87, 4.9, 6.5, 7.6], "r²SCAN+rVV10": [-0.55, 0.91, 4.5, 6.2, 7.3], "optB88-vdW": [-0.39, 0.88, 4.8, 6.4, 7.5], "RPBE": [-0.45, 0.86, 5.0, 6.6, 7.7], "bonds_at_the_saddle": "C–C 2.18 Å", "log10_prefactor": 14.1}, {"step": "CF3C(O)CCO* → CC(CF3)O* + CO*", "times": "1/2", "rev-vdW-DF2": [-0.71, 0.54, 7.8, 8.7, 9.4], "r²SCAN+rVV10": [-0.74, 0.53, 7.8, 8.8, 9.4], "optB88-vdW": [-0.69, 0.53, 7.8, 8.8, 9.4], "RPBE": [-0.97, 0.52, 7.9, 8.9, 9.5], "bonds_at_the_saddle": "C–C 1.95 Å", "log10_prefactor": 13.5}, {"step": "CC(CF3)O* → CF3CO* + C*", "times": "1/2", "rev-vdW-DF2": [-1.2, 0.73, 5.5, 6.8, 7.7], "r²SCAN+rVV10": [-1.4, 0.72, 5.6, 6.9, 7.8], "optB88-vdW": [-1.12, 0.79, 4.9, 6.3, 7.3], "RPBE": [-0.96, 0.8, 4.7, 6.2, 7.2], "bonds_at_the_saddle": "C–C 1.85 Å", "log10_prefactor": 13.2}, {"step": "CF3CO* → CCF3* + O*", "times": "1/2", "rev-vdW-DF2": [-0.23, 1.03, 2.4, 4.3, 5.6], "r²SCAN+rVV10": [-0.32, 1.11, 1.6, 3.6, 5.0], "optB88-vdW": [-0.18, 1.01, 2.6, 4.5, 5.8], "RPBE": [-0.13, 1.02, 2.5, 4.4, 5.7], "bonds_at_the_saddle": "O–C 2.08 Å", "log10_prefactor": 13.3}, {"step": "CF* + F* → CF2*", "times": "1/2", "rev-vdW-DF2": [0.89, 1.2, -0.3, 2.0, 3.5], "r²SCAN+rVV10": [1.04, 1.3, -1.4, 1.0, 2.8], "optB88-vdW": [0.86, 1.16, 0.1, 2.3, 3.8], "RPBE": [0.77, 1.18, -0.1, 2.1, 3.6], "bonds_at_the_saddle": "F–C 1.73 Å", "log10_prefactor": 12.5}, {"step": "CF2* + C* → CCF2*", "times": "1/2", "rev-vdW-DF2": [0.6, 1.58, -3.7, -0.8, 1.3], "r²SCAN+rVV10": [0.73, 1.72, -5.2, -2.0, 0.3], "optB88-vdW": [0.56, 1.56, -3.5, -0.6, 1.4], "RPBE": [0.51, 1.47, -2.5, 0.2, 2.2], "bonds_at_the_saddle": "C–C 2.00 Å", "log10_prefactor": 13.1}, {"step": "CCF2* + F* → CCF3*", "times": "1/2", "rev-vdW-DF2": [-0.08, 0.89, 3.4, 5.1, 6.3], "r²SCAN+rVV10": [0.01, 1.03, 1.9, 3.8, 5.2], "optB88-vdW": [-0.05, 0.88, 3.5, 5.2, 6.4], "RPBE": [-0.22, 0.85, 3.8, 5.4, 6.6], "bonds_at_the_saddle": "C–F 2.13 Å", "log10_prefactor": 12.9}, {"step": "CO* → CO(g)", "times": "5/2", "rev-vdW-DF2": [2.12, 2.12, -6.1, -2.3, 0.3], "r²SCAN+rVV10": [2.33, 2.33, -8.4, -4.2, -1.3], "optB88-vdW": [2.06, 2.06, -5.5, -1.8, 0.7], "RPBE": [1.66, 1.66, -1.3, 1.7, 3.7], "log10_prefactor": 16.3}, {"step": "Rh* → Rh(s)", "reaction_energy_eV": {"rev-vdW-DF2": -0.83, "r²SCAN+rVV10": -0.84, "optB88-vdW": -0.76, "RPBE": -0.67}}]}, {"dose": "CH3OH", "sum": "CCF3* + 1/2 CH3OH(g) + 1/2 O* → CF3CHO(g) + 1/4 C2H4(g)", "steps": [{"step": "CH3OH(g) → CH3OH*", "times": "1/2", "rev-vdW-DF2": [-0.67, 0.0, 5.2, 5.1, 5.1], "r²SCAN+rVV10": [-0.83, 0.0, 5.2, 5.1, 5.1], "optB88-vdW": [-0.71, 0.0, 5.2, 5.1, 5.1], "RPBE": [-0.08, 0.0, 2.6, 2.7, 2.8]}, {"step": "CH3OH* → CH2OH* + H*", "times": "1/2", "rev-vdW-DF2": [-0.23, 0.48, 8.1, 8.7, 9.1], "r²SCAN+rVV10": [-0.34, 0.43, 8.6, 9.1, 9.5], "optB88-vdW": [-0.16, 0.58, 7.0, 7.8, 8.4], "RPBE": [0.04, 0.72, 5.6, 6.6, 7.4], "bonds_at_the_saddle": "C–H 1.45 Å", "log10_prefactor": 12.9}, {"step": "CH2OH* → CH2* + OH*", "times": "1/2", "rev-vdW-DF2": [-0.55, 0.6, 7.4, 8.3, 9.0], "r²SCAN+rVV10": [-0.74, 0.53, 8.2, 8.9, 9.5], "optB88-vdW": [-0.44, 0.64, 7.0, 8.0, 8.7], "RPBE": [-0.37, 0.82, 5.1, 6.4, 7.4], "bonds_at_the_saddle": "C–O 1.95 Å", "log10_prefactor": 13.6}, {"step": "2 CH2* → C2H4*", "times": "1/4", "rev-vdW-DF2": [-0.19, 0.98, 0.7, 2.8, 4.3], "r²SCAN+rVV10": [0.02, 1.18, -1.4, 1.1, 2.8], "optB88-vdW": [-0.45, 0.78, 2.8, 4.5, 5.8], "RPBE": [-0.47, 0.82, 2.3, 4.2, 5.5], "bonds_at_the_saddle": "C–C 2.04 Å", "log10_prefactor": 11.4}, {"step": "C2H4* → C2H4(g)", "times": "1/4", "rev-vdW-DF2": [1.43, 1.43, 1.3, 3.9, 5.6], "r²SCAN+rVV10": [1.67, 1.67, -1.2, 1.8, 3.9], "optB88-vdW": [1.4, 1.4, 1.7, 4.2, 5.9], "RPBE": [0.66, 0.66, 9.5, 10.6, 11.4], "log10_prefactor": 16.5}, {"step": "OH* → H* + O*", "times": "1/2", "rev-vdW-DF2": [0.03, 0.86, 5.6, 6.9, 7.8], "r²SCAN+rVV10": [-0.03, 0.95, 4.7, 6.1, 7.2], "optB88-vdW": [0.06, 0.92, 5.0, 6.4, 7.4], "RPBE": [0.17, 0.95, 4.6, 6.1, 7.1], "bonds_at_the_saddle": "O–H 1.44 Å", "log10_prefactor": 14.5}, {"step": "CCF3* + O* → CF3CO*", "rev-vdW-DF2": [0.23, 1.27, -1.3, 1.1, 2.8], "r²SCAN+rVV10": [0.32, 1.43, -3.0, -0.3, 1.6], "optB88-vdW": [0.18, 1.19, -0.4, 1.8, 3.4], "RPBE": [0.13, 1.15, 0.0, 2.2, 3.7], "bonds_at_the_saddle": "O–C 2.08 Å", "log10_prefactor": 12.2}, {"step": "CF3CO* + H* → CF3CHO*", "rev-vdW-DF2": [0.66, 0.75, 4.6, 6.0, 7.0], "r²SCAN+rVV10": [0.72, 0.8, 4.1, 5.6, 6.7], "optB88-vdW": [0.63, 0.76, 4.5, 5.9, 7.0], "RPBE": [0.62, 0.75, 4.6, 6.1, 7.1], "bonds_at_the_saddle": "C–H 1.47 Å", "log10_prefactor": 12.7}, {"step": "CF3CHO* → CF3CHO(g)", "rev-vdW-DF2": [1.52, 1.52, 2.3, 5.1, 7.0], "r²SCAN+rVV10": [1.93, 1.93, -2.1, 1.4, 3.8], "optB88-vdW": [1.51, 1.51, 2.4, 5.1, 7.0], "RPBE": [0.41, 0.41, 13.0, 13.1, 13.1], "log10_prefactor": 18.4}]}]}, "competing_reactions": {"fastest_steps_of_each_reactant_and_ligand": {"Rh(hfac)(CO)2*": [{"step": "Rh(hfac)(CO)2* → Rh(hfac)(CO)* + CO*", "values": "as above"}, {"step": "Rh(hfac)(CO)2* → Rh(CO)2* + hfac*", "rev-vdW-DF2": [0.1, 0.91, 3.9, 5.5, 6.7], "r²SCAN+rVV10": [0.18, 0.93, 3.6, 5.3, 6.5], "optB88-vdW": [0.1, 0.9, 3.9, 5.5, 6.7], "RPBE": [-0.17, 0.87, 4.2, 5.8, 7.0], "bonds_at_the_saddle": "Rh–O 2.82 Å", "log10_prefactor": 13.5}, {"step": "Rh(hfac)(CO)2* → Rh(CF3C(O)CC(CF3)O)(CO)2* + H*", "rev-vdW-DF2": [0.31, 1.14, 2.6, 4.5, 5.8], "r²SCAN+rVV10": [0.29, 1.2, 2.0, 4.0, 5.4], "optB88-vdW": [0.4, 1.23, 1.7, 3.7, 5.2], "RPBE": [0.28, 1.21, 1.8, 3.9, 5.3], "bonds_at_the_saddle": "C–H 1.62 Å", "log10_prefactor": 14.5}, {"step": "Rh(hfac)(CO)2* → Rh(hfac)(CO)2(g)", "rev-vdW-DF2": [4.26, 4.26, -25.9, -18.0, -12.5], "r²SCAN+rVV10": [5.2, 5.2, -36.0, -26.3, -19.5], "optB88-vdW": [4.24, 4.24, -25.7, -17.8, -12.3], "RPBE": [1.37, 1.37, 4.9, 7.4, 9.2], "log10_prefactor": 19.4}], "CH3OH*": [{"step": "hfac* + CH3OH* → Hhfac* + CH3O*", "rev-vdW-DF2": [-0.37, 0.0, 13.0, 12.7, 12.5], "r²SCAN+rVV10": [-0.44, 0.0, 13.0, 13.1, 12.9], "optB88-vdW": [-0.35, 0.0, 13.0, 12.8, 12.6], "RPBE": [-0.11, 0.28, 9.4, 9.7, 9.9], "bonds_at_the_saddle": "O–H 1.17 Å, O–H 1.26 Å", "log10_prefactor": 12.7}, {"step": "CH3OH* → CH3OH(g)", "rev-vdW-DF2": [0.67, 0.67, 9.3, 10.3, 11.1], "r²SCAN+rVV10": [0.83, 0.83, 7.6, 9.0, 9.9], "optB88-vdW": [0.71, 0.71, 8.9, 10.0, 10.7], "RPBE": [0.08, 0.08, 13.0, 13.1, 13.1], "log10_prefactor": 16.2}, {"step": "CH3OH* → CH3O* + H*", "rev-vdW-DF2": [-0.36, 0.46, 9.4, 9.9, 10.3], "r²SCAN+rVV10": [-0.49, 0.46, 9.4, 9.9, 10.3], "optB88-vdW": [-0.35, 0.52, 8.9, 9.5, 9.9], "RPBE": [-0.13, 0.68, 7.1, 8.0, 8.6], "bonds_at_the_saddle": "O–H 1.33 Å", "log10_prefactor": 14.0}], "CO*": [{"step": "CO* → CO(g)", "values": "as above"}, {"step": "CO* → C* + O*", "rev-vdW-DF2": [0.24, 2.0, -8.6, -5.0, -2.5], "r²SCAN+rVV10": [0.05, 2.01, -8.7, -5.1, -2.5], "optB88-vdW": [0.37, 2.13, -10.0, -6.1, -3.4], "RPBE": [0.64, 2.31, -11.9, -7.7, -4.8], "bonds_at_the_saddle": "C–O 1.87 Å", "log10_prefactor": 12.6}], "hfac*": [{"step": "hfac* + CH3OH* → Hhfac* + CH3O*", "values": "as above"}, {"step": "hfac* → CF3C(O)CC(CF3)O* + H*", "values": "as above"}, {"step": "hfac* → CHC(CF3)O* + CF3CO*", "rev-vdW-DF2": [-0.51, 0.6, 7.1, 8.2, 8.9], "r²SCAN+rVV10": [-0.62, 0.58, 7.3, 8.4, 9.1], "optB88-vdW": [-0.46, 0.64, 6.7, 7.9, 8.7], "RPBE": [-0.5, 0.63, 6.8, 7.9, 8.8], "bonds_at_the_saddle": "C–C 1.90 Å", "log10_prefactor": 13.5}]}, "the_precursor_alone": {"about": "One dose and purge of the precursor on the clean face at 400 °C, in rev-vdW-DF2's simulation.", "gases_given_off_less_taken_up_per_nm2": {"CO(g)": 5.4, "Rh(hfac)(CO)2(g)": -2.6, "HF(g)": 2.6, "CO2(g)": 2.3, "CF3CHO(g)": 0.047, "H2(g)": 0.011}, "left_on_each_nm2": {"CF*": 5.8, "CCF3*": 2.0, "CF3CO*": 0.42, "F*": 0.12}, "one_of_its_routes": "Rh(hfac)(CO)2(g) → Rh(s) + CCF3* + CO2(g) + 2 CO(g) + HF(g) + 2 CF*", "steps": [{"step": "Rh(hfac)(CO)2(g) → Rh(hfac)(CO)2*", "values": "as above"}, {"step": "Rh(hfac)(CO)2* → Rh(hfac)(CO)* + CO*", "values": "as above"}, {"step": "Rh(hfac)(CO)* → Rh(hfac)* + CO*", "values": "as above"}, {"step": "Rh(hfac)* → Rh* + hfac*", "values": "as above"}, {"step": "hfac* → CF3C(O)CC(CF3)O* + H*", "values": "as above"}, {"step": "CF3C(O)CC(CF3)O* → CF2C(O)CC(CF3)O* + F*", "values": "as above"}, {"step": "CF2C(O)CC(CF3)O* → CF3C(O)CC(CF)O* + F*", "values": "as above"}, {"step": "CF3C(O)CC(CF)O* → CF3C(O)CCO* + CF*", "values": "as above"}, {"step": "CF3C(O)CCO* → CC(CF3)O* + CO*", "values": "as above"}, {"step": "CC(CF3)O* → CF3CO* + C*", "values": "as above"}, {"step": "CF3CO* → CCF3* + O*", "values": "as above"}, {"step": "CO* + O* → CO2*", "rev-vdW-DF2": [0.68, 0.94, 2.1, 3.9, 5.1], "r²SCAN+rVV10": [0.67, 1.07, 0.8, 2.8, 4.1], "optB88-vdW": [0.71, 0.95, 2.0, 3.8, 5.0], "RPBE": [0.76, 0.96, 2.0, 3.7, 5.0], "bonds_at_the_saddle": "O–C 1.75 Å", "log10_prefactor": 12.1}, {"step": "CO2* → CO2(g)", "rev-vdW-DF2": [0.43, 0.43, 11.8, 12.6, 13.1], "r²SCAN+rVV10": [0.75, 0.75, 8.4, 9.8, 10.7], "optB88-vdW": [0.4, 0.4, 12.2, 12.9, 13.1], "RPBE": [-0.47, 0.0, 13.0, 13.1, 13.1], "log10_prefactor": 16.4}, {"step": "CO* → CO(g)", "times": "2", "values": "as above"}, {"step": "C* + F* → CF*", "rev-vdW-DF2": [0.42, 1.39, -1.5, 1.0, 2.9], "r²SCAN+rVV10": [0.61, 1.61, -3.8, -0.9, 1.2], "optB88-vdW": [0.43, 1.4, -1.6, 1.0, 2.8], "RPBE": [0.3, 1.3, -0.6, 1.8, 3.5], "bonds_at_the_saddle": "C–F 1.83 Å", "log10_prefactor": 13.3}, {"step": "F* + H* → HF*", "rev-vdW-DF2": [0.45, 0.83, 5.1, 6.6, 7.6], "r²SCAN+rVV10": [0.67, 0.98, 3.6, 5.3, 6.5], "optB88-vdW": [0.47, 0.88, 4.6, 6.1, 7.2], "RPBE": [0.19, 0.82, 5.3, 6.7, 7.7], "bonds_at_the_saddle": "F–H 1.27 Å", "log10_prefactor": 13.9}, {"step": "HF* → HF(g)", "rev-vdW-DF2": [0.21, 0.21, 11.4, 11.7, 11.8], "r²SCAN+rVV10": [0.3, 0.3, 10.5, 10.9, 11.2], "optB88-vdW": [0.23, 0.23, 11.2, 11.5, 11.7], "RPBE": [0.03, 0.03, 13.0, 13.1, 13.1], "log10_prefactor": 13.5}, {"step": "Rh* → Rh(s)", "values": "as above"}]}, "by_thermodynamics": {"about": "Each reactant's most favourable overall reaction by itself or with the film, whatever its rate, among the calculated solids and this network's gases, by rev-vdW-DF2's free energy at 300 °C.", "Rh(hfac)(CO)2": {"reaction": "2/3 Rh(s) + Rh(hfac)(CO)2(g) → 5/3 RhF3(s) + 5 C(s) + 2 CO2(g) + HF(g)", "electronic energy, and free energy at 200, 300 and 400 °C with each gas at 1 bar, in eV": {"rev-vdW-DF2": [-2.34, -3.23, -3.4, -3.56], "r²SCAN+rVV10": [-3.15, -4.04, -4.2, -4.36], "optB88-vdW": [-2.96, -3.85, -4.02, -4.18], "RPBE": [-0.99, -1.88, -2.05, -2.21]}, "agreement": "The functionals agree on the sign at 300 °C, where they differ by up to 2.15 eV, or 63% of its mean size."}, "CH3OH": {"reaction": "CH3OH(g) → 1/4 CO2(g) + 3/4 CH4(g) + 1/2 H2O(g)", "electronic energy, and free energy at 200, 300 and 400 °C with each gas at 1 bar, in eV": {"rev-vdW-DF2": [-0.68, -0.99, -1.04, -1.09], "r²SCAN+rVV10": [-0.7, -1.01, -1.06, -1.11], "optB88-vdW": [-0.68, -0.99, -1.04, -1.1], "RPBE": [-0.78, -1.09, -1.15, -1.2]}, "agreement": "The functionals agree on the sign at 300 °C, where they differ by up to 0.11 eV, or 10% of its mean size."}}, "decomposition_in_the_gas": {"method": "Single points in Gaussian bases in our DFT code, on PBE0-D3(BJ) structures, for the single steps that a search with the learned potential OrbMol-v2 found likeliest. Saddles have transition-state theory's rates, and bonds that break without one a ceiling, from rejoining at every collision. The rates are for 10 Pa of the vapour in 100 Pa of N2, and are forward ones alone, so less is lost where the products rejoin. Surfaces, chains and routes of several steps aren't counted, and can be far faster. Against 5 measured rates of silanes' and aluminium alkyls' eliminations at high pressure, the rates were off by a mean factor of 18.1 in ωB97M-V, 19.8 in PBE0-D3(BJ) and 86.0 in r²SCAN-D4. As free-energy barriers, in ωB97M-V, 8 differences between them of over 0.2 eV (0.68 on average) were 29% off, and 100% had the right sign. So ωB97M-V missed our pass mark (tenfold, with differences under 50% off and 85% right in sign). No transition metal's rate was checked, nor the slowing at low pressure. These rates aren't in the simulation.", "Rh(hfac)(CO)2": {"fastest_at_400_°C": "Rh(hfac)(CO)2 → Rh(hfac)(CO) + CO", "log10 of a ceiling on the calculated channels' forward rate per second at 200, 300 and 400 °C": {"ωB97M-V": [-3.6, 0.2, 2.9], "PBE0-D3(BJ)": [-6.6, -2.2, 0.8], "r²SCAN-D4": [-8.3, -3.6, -0.4], "ωB97M(2)": [-6.4, -2.1, 1.0], "CCSD(T)": [-5.9, -1.6, 1.3]}}, "CH3OH": {"fastest_at_400_°C": "CH3OH → CH3 + OH", "log10 of a ceiling on the calculated channels' forward rate per second at 200, 300 and 400 °C": {"ωB97M-V": [-27.2, -20.1, -15.0], "PBE0-D3(BJ)": [-26.3, -19.3, -14.4], "r²SCAN-D4": [-24.5, -17.9, -13.2], "ωB97M(2)": [-27.5, -20.3, -15.2], "CCSD(T)": [-26.8, -19.7, -14.8]}}}}, "simulated_growth": {"about": "Simulated every 25 °C. Growth is the metal's atoms a nm² in the last cycle, and counts from 0.15. It's unlimited, as in chemical vapour deposition, if it's over 30 or if a dose of the precursor by itself still deposits over a quarter as much after 200 to 1,900 s of it, on the shared steps, which lack any traps or routes that this cycle's add. That deposit may then still be changing, by tenfold or more. What one reactant deposits otherwise is named at about that share, and etching is a net loss of the metal. Such rates assume an endless supply of gas. Self-limited growth needn't be saturated, since the cycle may clear the residues that stop a reactant by itself. A window is where growth is self-limited, the metal's share of the deposit is within 9 at.% of the film's, the precursor doesn't go on depositing with its residues, and no foreign solid is named. One is named only if it's favoured at the end of every dose (in unlimited growth, of the precursor's), among the elements and the incomplete set of compounds, nearly all binary, that were calculated. The face also has to hold over one atom a nm² of each of its foreign elements, even if only in whole ligands, so a solid may be favoured within a window too. Of several, the one that gains most for each of its atoms is named, though another may be more stable. All four functionals put every checked deposition from a halide, a carbonyl or RuO4 too far uphill, by about half of its enthalpy's mean size, so a lack of growth, or etching, may be false even where they agree.", "doubt": "The precursor's carbon has no sink in the model's main runs, so any that stays shuts the face, and limits the growth by assumption. A lack of deposition by the precursor alone, or a window's upper end, is therefore no sign that it's stable. In the other limit, if its carbon can also become graphite with no barrier, which may be too easy, the precursor alone still stops up to 650 °C in rev-vdW-DF2. Other residues, or fragments that don't reach bare C, can still shut the face, so that is no sign of stability either.", "rev-vdW-DF2": {"outcomes": {"50 to 650 °C": "no growth of Rh, with solid C favoured"}, "°C": [100, 150, 200, 250, 300, 350, 400], "Rh in a cycle": [0, 0, 0, 0, 0, 0, 0], "Rh from the precursor alone, with no sink for its carbon": [0, 0, 0, 0, 0, 0, 0], "Rh from the precursor alone, if its residues can form solids, and its carbon graphite, with no barrier": [0, 0, 0, 0, 0, 0, 0], "C left in broken ligands by its first dose": [7.7, 7.6, 8.8, 9.3, 9.8, 10, 11], "at_400_°C_where_the_cycles_give_no_growth": {"left_on_each_nm2": {"CF*": 7.4, "CCF3*": 1.6, "O*": 0.21}}}, "r²SCAN+rVV10": {"outcomes": {"50 to 650 °C": "no growth of Rh, with solid C favoured"}, "°C": [100, 150, 200, 250, 300, 350, 400], "Rh in a cycle": [0, 0, 0, 0, 0, 0, 0], "Rh from the precursor alone, with no sink for its carbon": [0, 0.014, 0, 0, 0, 0, 0], "Rh from the precursor alone, if its residues can form solids, and its carbon graphite, with no barrier": [0, 0.011, 0, 0, 0, 0, 0], "still_changing_in_the_last_cycle": "425 °C", "C left in broken ligands by its first dose": [8.3, 7.8, 8.0, 9.7, 9.6, 9.8, 10], "at_400_°C_where_the_cycles_give_no_growth": {"left_on_each_nm2": {"CF*": 7.4, "CCF3*": 1.6, "O*": 1.5}}}, "optB88-vdW": {"outcomes": {"50 to 650 °C": "no growth of Rh, with solid C favoured"}, "°C": [100, 150, 200, 250, 300, 350, 400], "Rh in a cycle": [0, 0, 0, 0, 0, 0, 0], "Rh from the precursor alone, with no sink for its carbon": [0, 0, 0, 0, 0, 0, 0], "Rh from the precursor alone, if its residues can form solids, and its carbon graphite, with no barrier": [0, 0, 0, 0, 0, 0, 0], "C left in broken ligands by its first dose": [8.2, 8.4, 9.2, 9.5, 10, 10, 10], "at_400_°C_where_the_cycles_give_no_growth": {"left_on_each_nm2": {"CF*": 7.7, "CCF3*": 1.4, "O*": 0.61}}}, "RPBE": {"outcomes": {"50 to 100 °C": "no growth of Rh", "125 °C": "no growth of Rh, with solid C favoured", "150 to 375 °C": "no growth of Rh", "400 to 650 °C": "no growth of Rh, with solid C favoured"}, "°C": [100, 150, 200, 250, 300, 350, 400], "Rh in a cycle": [0, 0, 0, 0, 0, 0.0068, 0], "Rh from the precursor alone, with no sink for its carbon": [0.0099, 0, 0, 0, 0, 0, 0], "Rh from the precursor alone, if its residues can form solids, and its carbon graphite, with no barrier": [0.01, 0, 0, 0, 0, 0, 0], "C left in broken ligands by its first dose": [5.7, 4.7, 10, 9.9, 7.4, 6.4, 5.5], "at_400_°C_where_the_cycles_give_no_growth": {"left_on_each_nm2": {"CF*": 7.7, "C*": 1.8}}}, "rev-vdW-DF2, if every adsorbate crowds every other": {"50 to 650 °C": "no growth of Rh, with solid C favoured"}}, "one_simulated_cycle": {"about": "Cycle 100 of rev-vdW-DF2's simulation at 400 °C, on each nm². Only the largest amounts are given.", "doses": [{"dose": "Rh(hfac)(CO)2", "gases_given_off_less_taken_up": {}, "left_after_its_purge": {"CF*": 7.4, "CCF3*": 1.6, "O*": 0.21}}, {"dose": "CH3OH", "gases_given_off_less_taken_up": {}, "left_after_its_purge": {"CF*": 7.4, "CCF3*": 1.6, "O*": 0.21}}]}, "simulated_window_up_to_400_°C": {"rev-vdW-DF2": "none", "r²SCAN+rVV10": "none", "optB88-vdW": "none", "RPBE": "none", "agreement": "No functional has one.", "rev-vdW-DF2, if every adsorbate crowds every other": "none"}}